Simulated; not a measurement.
{"formula": "KAmHP3O10", "space_group": "P-1", "property": "orbital make-up of the electronic states", "method": {"name": "r²SCAN, with Löwdin's projections of the states", "program": "our DFT code", "known_error": "In our tests on 61 crystals, our DFT code and VASP agreed within 0.05 eV on a centre and 1 point on a share nine times in ten, but another choice of orbitals often changes a share by 10 to 60% of itself, and typically moves a centre by 0.1 eV, or by 0.3 for an early metal's d and 0.7 for a metal's p."}, "notes": ["Our DFT code projects the states on free atoms' orbitals, made orthogonal by Löwdin's method, and our own script averages over energy, so counts and shares are approximate.", "A shell's centre is the mean energy of the middle 80% of its filled states, over all its element's atoms, and its marks are the means around their 10% and 90% points. Its count includes its share of the bonds, so a formally empty shell has one too.", "Energies are from the valence-band top, and states are counted down to −12 eV, or −17 for K 3p. A shell may have gaps between its marks, so its centre is a mean and needn't be a level. Weight in a distant band can pull a mark far out, and the centre too.", "In reality the 5f states of Am are much changed by spin–orbit coupling and by correlation, which are left out, so their figures are only a rough guide.", "The shares of the highest filled and the lowest empty state are means over any states that are degenerate with them. Those within 0.3 eV can differ, since a flatter band nearby can outweigh that state.", "The rest of the states lies in shells that aren't named, such as most elements' outer s, or in no orbital, as between the atoms. Most metals' empty p shells aren't projected on, so their neighbours' counts and shares take in part of that weight.", "The d shell of Am is wide enough to take in part of the neighbours' states, so its weight in the filled states can be too high.", "The remaining notes are on the crystal's structure and ground state.", "Nearly all the compounds of Am from which the hull is built are copies of like elements' compounds, so a missing competing phase is likelier than usual.", "A partly filled 5f shell has several states in r²SCAN, and a calculation can end in one that is up to 0.1 eV per atom above the lowest, with another gap and another ranking of the magnetic orders. In our tests against measurement, r²SCAN bound trivalent americium too weakly, by about 0.8 eV for each Am atom, and tetravalent by 0.4. So it can make americium divalent where it really isn't.", "The ground state's moments on americium are the spins alone, without the orbital moments that spin–orbit coupling brings. In trivalent americium, the usual kind, the orbital moment cancels the spin, so americium may really have no moment.", "r²SCAN puts the filled 5f levels of americium too high and the empty ones too low, so the real gap may be much wider than r²SCAN's, as it was by 1.5 to 2 eV in our tests of three dioxides.", "The ground state's two gaps alone don't show whether spin–orbit coupling has inverted the bands.", "With spin–orbit coupling a gap in r²SCAN is usually too narrow, unless the bands are inverted, so it needn't be nearer the real one than the gap without.", "r²SCAN can choose the wrong magnetic order, or give one to a crystal that really has none."], "caution": "Some of these results are doubtful; see the notes after them.", "values": {"filled_shells": {"K 3p": {"electrons_per_atom": 6.0, "centre_eV": -12.87, "lower_mark_eV": -12.9, "upper_mark_eV": -12.8}, "Am 6d": {"electrons_per_atom": 1.1, "centre_eV": -5.36, "lower_mark_eV": -7.8, "upper_mark_eV": -3.0}, "Am 5f": {"electrons_per_atom": 6.2, "centre_eV": -0.44, "lower_mark_eV": -2.0, "upper_mark_eV": 0.0}, "H 1s": {"electrons_per_atom": 0.3, "centre_eV": -8.91, "lower_mark_eV": -10.3, "upper_mark_eV": -6.0}, "P 3p": {"electrons_per_atom": 1.0, "centre_eV": -6.88, "lower_mark_eV": -10.1, "upper_mark_eV": -4.0}, "O 2p": {"electrons_per_atom": 4.9, "centre_eV": -4.58, "lower_mark_eV": -7.9, "upper_mark_eV": -2.5}}, "shares_within_0.3_eV_of_the_valence_band_top_percent": {"Am 5f": 93, "O 2p": 5, "the rest": 1}, "shares_within_0.3_eV_of_the_conduction_band_bottom_percent": {"Am 5f": 92, "O 2p": 5, "Am 6d": 1, "the rest": 1}, "shares_of_the_highest_filled_state_percent": {"Am 5f": 90, "O 2p": 8, "the rest": 1}, "shares_of_the_lowest_empty_state_percent": {"Am 5f": 93, "O 2p": 4, "Am 6d": 1, "the rest": 1}, "other_spins_edge_below_the_valence_band_top_eV": 2.05, "other_spins_edge_above_the_conduction_band_bottom_eV": 2.59, "top_and_bottom_have_opposite_spins": false}, "structure": {"cell": {"a": 7.009, "b": 7.829, "c": 8.57, "alpha": 73.45, "beta": 73.49, "gamma": 82.84}, "sites": [["K", "2i", 0.2086, 0.2222, 0.0381], ["Am", "2i", 0.2209, 0.1321, 0.5146], ["H", "2i", 0.3145, 0.6961, 0.0797], ["P", "2i", 0.1487, 0.54, 0.6399], ["P", "2i", 0.3293, 0.7292, 0.8158], ["P", "2i", 0.3324, 0.8069, 0.3404], ["O", "2i", 0.0399, 0.3478, 0.3328], ["O", "2i", 0.1396, 0.9255, 0.3676], ["O", "2i", 0.1368, 0.3423, 0.6779], ["O", "2i", 0.1947, 0.888, 0.7631], ["O", "2i", 0.2579, 0.6412, 0.0094], ["O", "2i", 0.2766, 0.6038, 0.4492], ["O", "2i", 0.2857, 0.5667, 0.7504], ["O", "2i", 0.4189, 0.7972, 0.1624], ["O", "2i", 0.4509, 0.2451, 0.2413], ["O", "2i", 0.4671, 0.8654, 0.425]], "relaxed_in": "r²SCAN", "starting_structure": "a guess, made by putting other elements into another crystal's structure, with its cell estimated from like compounds, by learned potentials and a fit to DFT's volumes"}, "ground_state": {"method": "r²SCAN", "program": "our DFT code", "energy_above_hull_meV_per_atom": 0, "magnetic_order": "ferromagnetic", "kind_of_order_is_decided_in_this_method": false}, "notes_on_the_results": {"notes": ["What a shell has below the lowest energy that is counted, as in the 2s bands of N, O and F, is left out, so its count can be short. That limit may run through a band here, so the marks and centres of H 1s and P 3p may depend on it.", "The highest energy at which K 3p holds most of the states is −12.80 eV, and the next band begins 0.30 eV above that.", "The remaining notes are on the crystal's structure and ground state.", "The magnetic order is undecided, since the lowest states are too close to rank with confidence.", "The magnetic order is in doubt, since the runs that ranked the orders may have filled the orbitals differently."]}, "run_times": {"this_property": ["Our DFT code, r²SCAN single point with density of states (32 atoms, 80 k-points, 504-point k-mesh for the density of states, spin-polarised): 18 min on 16 vCPUs (Intel Xeon)."]}}